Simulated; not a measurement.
{"formula": "KAg2SbS4", "space_group": "I-42m", "property": "the band gap in LAK, TASK, mTASK or HLE17, semilocal stand-ins for a hybrid", "method": {"name": "a meta-GGA made for gaps, starting from the crystal as relaxed in r²SCAN+rVV10", "program": "VASP 6.6.1", "settings": {"functional": "mTASK"}, "run_in": "mTASK", "in_general": "Each meta-GGA is self-consistent on the ground state's structure and magnetic order, without spin–orbit coupling. In our tests against measured gaps, mean errors for s–p semiconductors and wide-gap insulators were: TASK +0.1 and −0.5 eV, mTASK +0.4 and +0.5, LAK −0.2 and −2.4, HLE17 −0.3 and −1.7, and r²SCAN −0.6 and −2.5. All were low for oxides with empty d shells, and TASK averaged −0.7 in oxides and fluorides. VASP gives the levels, and our own scripts find the band edges. Any check in GPAW calls Libxc through a wrapper of our own for LAK and HLE17, and makes some of its PAW files afresh."}, "structure": {"cell": {"a": 6.865, "c": 8.349}, "sites": [["K", "2a", 0, 0, 0], ["Ag", "4d", 0, 0.5, 0.25], ["Sb", "2b", 0, 0, 0.5], ["S", "8i", 0.1996, 0.1996, 0.3409]], "relaxed_in": "r²SCAN+rVV10", "starting_structure": "a measured one from the Crystallography Open Database"}, "values": {"band_gap_in_mTASK_in_eV": 1.34, "excess_of_the_least_direct_gap_over_the_band_gap_in_mTASK_in_eV": 0.45}, "notes_on_the_results": {"notes": ["Band gap in mTASK, by VASP, on the structure that r²SCAN+rVV10 gave: 1.34 eV, indirect, from the zone-boundary point k = (0, 0, 1) to Γ. The least direct gap is 1.80 eV, at the zone-boundary point k = (0, 0, 1). Here k is in the reciprocal axes of the conventional cell.", "Band gap in r²SCAN+rVV10 itself, by our DFT code in the ground state: 0.59 eV, indirect, from the zone-boundary point k = (0, 0, 1) to Γ."]}, "run_times": {"this_calculation": ["VASP, mTASK ground state and band-edge search (8 atoms, 5×5×5 k-mesh): 2.8 min on 16 vCPUs (Intel Xeon)."]}}